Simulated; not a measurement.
{"formula": "Ca2InBi4", "space_group": "I4/mmm", "property": "relaxed structure and formation energy", "method": {"name": "r²SCAN+rVV10", "program": "dft"}, "notes": ["A learned potential took the relaxation's first steps, and DFT finished it. No distortion of lower symmetry was looked for, except any that an order of spins or orbitals brings, so the crystal may be unstable against one.", "The values with spin–orbit coupling rest on a further run, with no atom moved. All the others leave it out.", "The hull is built from a list of measured and predicted phases of these elements, in the same method. Most of those were relaxed by a learned potential and then loosely by DFT, which in a few left the potential's cell as it was.", "Without spin–orbit coupling, which lowers free atoms of Tl, Pb, Bi and Po, the cohesive energy is too high.", "The states at the Fermi level are averaged over about 0.1 eV.", "The formation energy is relative to fcc Ca, fcc In and rhombohedral Bi.", "Our list of phases has no other structure of this formula, so none was compared."], "structure": {"cell": {"a": 6.779, "c": 9.62}, "sites": [["Ca", "4c", 0, 0.5, 0], ["In", "2a", 0, 0, 0], ["Bi", "8f", 0.25, 0.25, 0.25]], "relaxed_in": "r²SCAN+rVV10", "before_relaxation": {"source": "a calculated one from the Alexandria database", "space_group": "Fmmm", "cell": {"a": 9.565, "b": 9.771, "c": 9.805}, "sites": [["Ca", "8e", 0.25, 0.25, 0], ["In", "4a", 0, 0, 0], ["Bi", "8c", 0, 0.25, 0.25], ["Bi", "8d", 0.25, 0, 0.25]]}}, "values": {"formation_energy_eV_per_atom": -0.5, "energy_above_hull_meV_per_atom": 83, "cohesive_energy_eV_per_atom": 2.97, "band_gap_eV": 0.0, "states_at_fermi_level_per_eV_per_atom": 0.39, "unenhanced_sommerfeld_coefficient_mJ_per_K2_per_mol_of_atoms": 0.93, "density_g_per_cm3": 7.74, "volume_Å3_per_atom": 31.58, "magnetic_order": "none", "formation_energy_with_spin_orbit_eV_per_atom": -0.509, "band_gap_with_spin_orbit_eV": 0.0, "states_at_fermi_level_with_spin_orbit_per_eV_per_atom": 0.41, "dimensions_of_bonding": 3, "is_polar": false, "nearest_neighbours_Å": {"Bi–Bi": 3.39, "Ca–In": 3.39}, "neighbours": {"Ca": "2 In at 3.39 Å and 8 Bi at 3.40 Å", "In": "4 Ca at 3.39 Å and 8 Bi at 3.40 Å [cuboctahedron]", "Bi": "4 Bi at 3.39 Å, 2 In at 3.40 Å and 4 Ca at 3.40 Å"}, "lowest_mixture_of_other_formulas": [{"formula": "Ca5In2Bi6", "space_group": "Pbam", "share_of_atoms": 0.743, "formation_energy_eV_per_atom": -0.781, "structure_is_by_analogy": true}, {"formula": "Bi", "share_of_atoms": 0.2}, {"formula": "InBi", "space_group": "F-43m", "share_of_atoms": 0.057, "formation_energy_eV_per_atom": -0.04, "structure_is_from": "the Materials Project"}], "energy_above_that_mixture_meV_per_atom": 83}, "notes_on_the_results": {"notes": ["The crystal's relaxation began in space group Fmmm with 7 atoms in the primitive cell, and ended within 0.03 Å of the higher symmetry of space group I4/mmm.", "The InBi in the mixture lies 13 meV per atom below a measured form, which is in space group P4/nmm (COD 9008957).", "No moments survive from a start with parallel spins."], "on_the_method": {"known_error": "On compounds with a large volume per atom in our tests, it missed measured formation enthalpies by 0.06 eV per atom and volumes by 1.7% on average. Its competing phases and elements may have used any of our builds. Put on one zero, their energies agreed within 0.13 meV per atom in nine of ten, but about one magnetic run in fifty ended in another state."}}, "run_times": {"relaxation_and_ground_state": ["The learned potential PET-MAD, first guess at the structure, which DFT may not use (7 atoms): 18 s on 4 vCPUs (AMD EPYC).", "r²SCAN+rVV10 single point, 3 runs (7 atoms): from 13 s (144 k-points, light settings) to 20 s (4×4×4 k-mesh, spin-polarised) on 4 vCPUs (AMD EPYC), summing to 52 s.", "r²SCAN+rVV10 relaxation, 2 runs (7 atoms): 11 s (6×6×6 k-mesh, 6 steps) and 16 s (432 k-points, 5 steps) on 16 vCPUs (AMD EPYC).", "r²SCAN+rVV10 single point with band energies (7 atoms, 6×6×6 k-mesh, bands at 171 k-points): 11 s on 16 vCPUs (AMD EPYC).", "r²SCAN+rVV10 single point with density of states (7 atoms, 90 k-points, 720-point k-mesh for the density of states): 11 s on 16 vCPUs (AMD EPYC).", "r²SCAN+rVV10+SOC single point with density of states (7 atoms, 90 k-points, 720-point k-mesh for the density of states): 25 s on 16 vCPUs (AMD EPYC).", "Together these used 24 vCPU-minutes."]}}